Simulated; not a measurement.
{"formula": "TbHo3S6", "space_group": "P2_1/m", "property": "doping limits", "method": {"name": "r²SCAN supercells of the charged native defects, at one k-point, corrected for their size, and set against HSE06's band edges", "program": "VASP 6.6.1, with our DFT code for the band edges and the permittivity, and pydefect 0.10.1 for the correction", "known_error": "Where two crystals' limits differed by 0.75 eV or more, the one with the lower value had reached the higher measured carrier density in 26 of 26 p-type pairs, mostly against three oxides, and 36 of 47 n-type ones, and in wide gaps the limits can be too hopeful by 0.7 eV or more."}, "notes": ["The limits are from vacancies of Tb, Ho and S; interstitial Tb, Ho and S; the antisites S on Tb, S on Ho, Tb on S and Ho on S. Of the sites of S, only three were calculated. Net charges are in brackets, with any spin. With its electrons paired, each is taken at its usual charges, or, if it has none, at growing charges of both signs, up to one that is too great for it, and beyond 4 only as far as its ions' full charges lead. Unpaired electrons are tried where one of those states has a level for them. A listed state needn't be the defect's stable one anywhere in the gap, and at a high charge may include carriers that the host traps beside it. The supercell has 60 atoms, and its images lie 11.0 Å apart. There, at one mean-value k-point, away from Γ, VASP relaxed 139 defect structures with PBEsol, and then, with r²SCAN, each defect's best at each charge that it held. A relaxation stops, often at its first step in the second functional, once it is predicted to gain under 4 meV more in the first or 8 meV in the second, and that gain is counted. One that runs out of steps may have up to 50 meV left. The size correction (after Kumagai and Oba) uses a static permittivity of 14.6 to 17.7 by axis.", "A limit is the Fermi level at which the first of these native defects costs nothing, and says nothing of whether a dopant dissolves or is shallow.", "The remaining notes are on the crystal's structure and ground state.", "Tb and Ho are calculated as trivalent, with their 4f electrons held in the core, so those moments and levels are left out. Their PAW files are pslibrary's, regenerated with an added f projector that was set by agreement with VASP.", "The gap in r²SCAN is typically 20 to 30% too narrow, by our tests."], "values": {"host_band_gap_eV": 1.9, "p_type_limit_above_valence_band_eV": -0.12, "n_type_limit_below_conduction_band_eV": -0.98, "growth_for_these_limits": "the best for each doping"}, "structure": {"cell": {"a": 10.966, "b": 3.925, "c": 11.233, "beta": 108.77}, "sites": [["Tb", "2e", 0.0452, 0.25, 0.1913], ["Ho", "2e", 0.1611, 0.25, 0.5843], ["Ho", "2e", 0.4343, 0.25, 0.3317], ["Ho", "2e", 0.682, 0.25, 0.0032], ["S", "2e", 0.1122, 0.25, 0.9626], ["S", "2e", 0.3973, 0.25, 0.5623], ["S", "2e", 0.4774, 0.25, 0.1127], ["S", "2e", 0.7433, 0.25, 0.7757], ["S", "2e", 0.8077, 0.25, 0.2509], ["S", "2e", 0.9184, 0.25, 0.5975]], "relaxed_in": "r²SCAN", "starting_structure": "a calculated one from the Alexandria database"}, "ground_state": {"method": "r²SCAN", "program": "our DFT code", "energy_above_hull_meV_per_atom": 3, "magnetic_order_without_4f_moments": "none"}, "notes_on_the_results": {"notes": ["Aligned by the mean electrostatic potential, HSE06's valence-band top lies 0.36 eV below r²SCAN's, and its conduction-band bottom 0.10 eV above r²SCAN's, whose gap is 1.44 eV with the supercell's settings. The 4f electrons of Tb and Ho are held in the core, so any band edge, level or trapping that they would bring is left out. The chemical potentials are bounded by the crystal's competing phases, calculated in our DFT code with r²SCAN at 0 K. Any lower form of its own formula is ignored. These energies put the crystal 3 meV per atom above its competing phases of other formulas, which is within the functional's error, so it is taken as level with them, which narrows the chemical potentials' range or fixes them.", "p-type limit: −0.12 eV, counted from the valence-band top into the gap, and so inside the band. Only with the Fermi level there would interstitial Ho (3+) cost nothing. By HSE06's edges that is too near the edge to tell whether p-type doping is hindered. This is with chemical potentials, counted from the elements at 0 K, of −5.96 eV for Tb, −5.96 eV for Ho and −0.04 eV for S, in equilibrium with solid Ho₂S₃ (structure by analogy), solid Tb₂S₃ from the Materials Project and solid TbS₂ from the Materials Project. The limit depends on how stable solid Ho₂S₃ really is, for which only a predicted structure was used.", "In that growth, with the Fermi level at the valence-band top, the formation energies, in the order in which the donors would pin it, are 0.37 eV for interstitial Ho (3+), 0.49 eV for interstitial Tb (3+), 0.52 eV for the S vacancy (2+), 4.43 eV for Ho on S (5+), 4.53 eV for Tb on S (5+), 0.99 eV for S on Ho (+), 2.04 eV for interstitial Tb (2+, spin 1/2), 5.29 eV for Tb on S (4+, spin 1/2), 5.41 eV for Ho on S (4+, spin 1/2), 1.47 eV for S on Tb (+), 6.51 eV for Tb on S (3+, spin 1), 6.75 eV for Ho on S (3+, spin 1), 8.71 eV for Ho on S (2+, spin 3/2), 8.76 eV for Tb on S (2+, spin 3/2), 10.58 eV for Ho on S (+) and 10.67 eV for Tb on S (+). Interstitial Ho (3+) has 6 S at 2.55 to 2.93 Å.", "n-type limit: −0.98 eV, counted from the conduction-band bottom into the gap, and so inside the band. Only with the Fermi level there would the Tb vacancy (3−) cost nothing. This is with chemical potentials, counted from the elements at 0 K, of −2.28 eV for Tb, −2.29 eV for Ho and −2.49 eV for S, in equilibrium with solid Ho₂S₃ (structure by analogy), solid Tb₂S₃ from the Materials Project and solid Tb₄HoS₇ from Alexandria. The limit depends on how stable solid Ho₂S₃ and solid Tb₄HoS₇ really are, for which only a predicted structure was used.", "In that growth, with the Fermi level at the conduction-band bottom, the formation energies, in the order in which the acceptors would pin it, are 2.94 eV for the Tb vacancy (3−), 3.18 eV for the Ho vacancy (3−), 4.06 eV for interstitial S (2−), 6.10 eV for S on Ho (3−), 4.23 eV for the Ho vacancy (2−, spin 1/2), 4.42 eV for the Tb vacancy (2−, spin 1/2), 6.65 eV for S on Tb (3−), 7.00 eV for S on Ho (2−, spin 1/2), 7.25 eV for S on Tb (2−, spin 1/2), 4.16 eV for interstitial S (−, spin 1/2), 7.27 eV for S on Tb (−) and 7.30 eV for S on Ho (−). Around the Tb vacancy (3−), its 8 nearest S (at first 2.81 to 3.00 Å away) move about 0.1 Å outwards.", "S on Tb (3+), S on Tb (2+), S on Ho (3+) and S on Ho (2+) are left out, since each doesn't hold that charge here, and takes electrons from the valence band or from distant atoms. The S vacancy (2−), the S vacancy (−), S on Tb (5−), S on Tb (4−), S on Ho (5−), S on Ho (4−), Tb on S (−), Ho on S (−), Ho on S (3−) and Ho on S (2−) are left out, since each doesn't hold that charge here, and gives electrons to the conduction band or to distant atoms. Whether a defect holds a charge was tested only in PBEsol or r²SCAN, so a state that is left out might be held with the Fermi level between r²SCAN's band edge and HSE06's. Both limits lie beyond r²SCAN's own band edges, so such a state could pin the Fermi level sooner. A hole or an electron in a wide orbital that is made of a band's own states is taken to move with that band's edge from r²SCAN to HSE06. The formation energies above include that change, which is 0.10 eV for interstitial Tb (2+, spin 1/2), 0.21 eV for Tb on S (+), 0.10 eV for Tb on S (2+, spin 3/2), 0.21 eV for Ho on S (+), 0.10 eV for Ho on S (3+, spin 1), 0.10 eV for Ho on S (2+, spin 3/2) and 0.36 eV for the Tb vacancy (2−, spin 1/2). Far inside a band, a charge state that wasn't calculated can form first. So may one that the defect doesn't hold at the band's edge. Such a limit can therefore be too hopeful, by up to about 1 eV."]}, "run_times": {"this_property": ["Our DFT code, r²SCAN single point (20 atoms, 24 k-points): 16 s on 4 vCPUs (Intel Xeon).", "Our DFT code, HSE06 single point (20 atoms, 48 k-points): 2.0 min on 32 vCPUs (Intel Xeon).", "Our DFT code, r²SCAN single point with band energies (20 atoms, 48 k-points, bands at 4 k-points): 31 s on 4 vCPUs (Intel Xeon).", "Our DFT code, r²SCAN DFPT Γ-point phonons, permittivity and Born charges with their ground state (20 atoms, 48 k-points, 336-point k-mesh for the field's response in a reduced basis): 26 min on 16 vCPUs (Intel Xeon).", "pydefect, finite-size charge corrections, 172 runs: 1 to 3 s each on 4 vCPUs, summing to 5.8 min.", "Its runs, timed or not, include those on the perfect crystal, and any on an element, but not those behind its hull of competing phases."]}}